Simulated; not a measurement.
{"formula": "CaI2", "space_group": "P-3m1", "property": "relaxed structure and ground state", "method": {"name": "r²SCAN", "program": "VASP 6.6.1", "in_general": "The crystal is relaxed with density functional theory in VASP, a plane-wave PAW code, using r²SCAN, a meta-GGA functional, with spin. DFT starts from a learned potential's guess (PET-MAD or PET-OMat) where that lies near the starting structure, and from the starting structure too where the guess goes far. A few collinear magnetic orders are tried wherever a moment survives, and the relaxation keeps the starting symmetry unless such an order lowers it. All this is at 0 K, for perfectly ordered crystals, without zero-point energy, spin–orbit coupling, a Hubbard U or long-range dispersion forces. VASP gives the energies, forces and stresses, and our own optimiser moves the atoms and the cell, with the stress corrected for the finite cutoff.", "caveats": ["Spin–orbit coupling, which is left out, may narrow this gap. In our tests on 207 iodides, pooled over methods from PBE and r²SCAN to hybrids and G₀W₀, it took 0.2 eV off the gap in the median, and up to 0.5."]}, "values": {"volume_Å3_per_atom": 42.7, "density_g_per_cm3": 3.81, "formation_energy_eV_per_atom": -1.864, "cohesive_energy_eV_per_atom": 3.39, "band_gap_eV": 4.15, "least_direct_gap_eV": 4.77, "magnetic_order": "none"}, "structure": {"cell": {"a": 4.516, "c": 7.252}, "sites": [["Ca", "1a", 0, 0, 0], ["I", "2d", "1/3", "2/3", 0.243]], "relaxed_in": "r²SCAN", "starting_structure": "a calculated one from the Materials Project", "before_relaxation": {"space_group": "P-3m1", "cell": {"a": 4.529, "c": 7.21}, "sites": [["Ca", "1a", 0, 0, 0], ["I", "2d", "1/3", "2/3", 0.2443]]}}, "measured": ["Measured at an unlisted temperature: a = 4.480 Å and c = 6.960 Å (Wyckoff, Crystal Structures, volume 1, 1963; COD 9009097). The relaxed volume is 5.9% larger. Only the cell is compared, since that entry's coordinates are uncertain."], "notes_on_the_results": {"notes": ["Relaxed CaI₂: space group P-3m1, 3 atoms in the primitive cell, 42.70 Å³ per atom, 3.81 g/cm³", "Neighbours: Ca has 6 I at 3.15 Å [CaI₆ octahedron]. I has 3 Ca at 3.15 Å.", "The strongest bonds, judged by their lengths, form layers, and the shortest contact between those is I–I at 4.55 Å.", "Formation energy: −1.864 eV per atom, from fcc Ca (space group Fm-3m) and solid I₂ (space group Cmce).", "Cohesive energy: 3.39 eV per atom, from free atoms. The elements' own are Ca 2.09, I 1.25. These all leave out spin–orbit coupling, which usually lowers a free atom's energy more than a bound one's, and so would probably lower the crystal's cohesive energy by up to about 0.21 eV per atom.", "Magnetism: no moments survive from a start with parallel spins.", "Band gap (r²SCAN): 4.15 eV, indirect, from Γ to M. The least direct gap is 4.77 eV, at a point near k = (0, 0.31, 0.13). Spin–orbit coupling, which is left out, may narrow this gap. In our tests on 207 iodides, pooled over methods from PBE and r²SCAN to hybrids and G₀W₀, it took 0.2 eV off the gap in the median, and up to 0.5. Here k is in the reciprocal axes of the conventional cell."]}, "run_times": {"this_calculation": ["VASP, r²SCAN single point (3 atoms, 48 k-points, spin-polarised, light settings): 21 s on 4 vCPUs (Intel Xeon).", "The learned potential PET-OMat, finite-difference Hessian to precondition DFT's relaxation, 2 runs (3 atoms): 10 to 11 s each on 4 vCPUs (AMD EPYC).", "VASP, r²SCAN relaxation, 2 runs (3 atoms, 3 steps): 37 s (48 k-points) and 70 s (196 k-points) on 4 vCPUs (Intel Xeon).", "VASP, r²SCAN single point with band energies (3 atoms, 100 k-points, bands at 102 k-points): 74 s on 4 vCPUs (Intel Xeon).", "Together these used 15 vCPU-minutes."]}}